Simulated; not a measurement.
{"formula": "CsSnCl3", "space_group": "Pm-3m", "property": "relaxed structure and ground state", "method": {"name": "PBEsol", "program": "VASP 6.6.1", "in_general": "The crystal is relaxed with density functional theory in VASP, a plane-wave PAW code, using PBEsol, a GGA functional, with spin. DFT starts from a learned potential's guess (PET-MAD or PET-OMat) where that lies near the starting structure, and from the starting structure too where the guess goes far. A few collinear magnetic orders are tried wherever a moment survives, and the relaxation keeps the starting symmetry unless such an order lowers it. All this is at 0 K, for perfectly ordered crystals, without zero-point energy, spin–orbit coupling, a Hubbard U or long-range dispersion forces. VASP gives the energies, forces and stresses, and our own optimiser moves the atoms and the cell, with the stress corrected for the finite cutoff."}, "values": {"volume_Å3_per_atom": 33.57, "density_g_per_cm3": 3.54, "formation_energy_eV_per_atom": -1.486, "band_gap_eV": 0.56, "least_direct_gap_eV": 0.56, "magnetic_order": "none"}, "structure": {"cell": {"a": 5.516}, "sites": [["Cs", "1a", 0, 0, 0], ["Sn", "1b", 0.5, 0.5, 0.5], ["Cl", "3c", 0, 0.5, 0.5]], "relaxed_in": "PBEsol", "starting_structure": "a calculated one from the Materials Project", "before_relaxation": {"space_group": "Pm-3m", "cell": {"a": 5.565}, "sites": [["Cs", "1a", 0, 0, 0], ["Sn", "1b", 0.5, 0.5, 0.5], ["Cl", "3c", 0, 0.5, 0.5]]}}, "notes_on_the_results": {"notes": ["Relaxed CsSnCl₃: space group Pm-3m, 5 atoms in the primitive cell, 33.57 Å³ per atom, 3.54 g/cm³", "Neighbours: Cs has 12 Cl at 3.90 Å [CsCl₁₂ cuboctahedron]. Sn has 6 Cl at 2.76 Å [SnCl₆ octahedron]. Cl has 2 Sn at 2.76 Å (180° apart) and 4 Cs at 3.90 Å.", "Formation energy: −1.486 eV per atom, from bcc Cs (space group Im-3m), white Sn (space group I4_1/amd; PBEsol puts this form 30 meV per atom lower than grey Sn) and Cl₂ molecules.", "Magnetism: no moments survive from a start with parallel spins.", "Band gap (PBEsol): 0.56 eV, direct, at R."]}, "run_times": {"this_calculation": ["VASP, PBEsol single point, 2 runs (5 atoms): 15 s (128 k-points) and 27 s (32 k-points, spin-polarised, light settings) on 16 vCPUs.", "The learned potential PET-OMat, finite-difference Hessian to precondition DFT's relaxation (5 atoms): 12 s on 4 vCPUs (AMD EPYC).", "VASP, PBEsol relaxation (5 atoms, 54 k-points, 3 steps): 34 s on 16 vCPUs (Intel Xeon).", "VASP, PBEsol single point with band energies (5 atoms, 128 k-points, bands at 50 k-points): 54 s on 16 vCPUs (AMD EPYC).", "Together these used 35 vCPU-minutes."]}}